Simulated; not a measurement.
{"formula": "BeAlSiO4(OH)", "space_group": "P2_1/c", "property": "the elastic constants, and the bulk, shear and Young's moduli", "method": {"name": "small strains, starting from the crystal as relaxed in optB88-vdW", "program": "VASP 6.6.1", "run_in": "optB88-vdW", "as_run": ["VASP strained the relaxed crystal, in optB88-vdW."], "in_general": "The cell is strained slightly along each independent direction, its atoms are relaxed, and the elastic constants are read from the stresses, in the ground state's own method and magnetic order. The moduli are Hill's means for a dense polycrystal at 0 K. They say how a perfect crystal gives at first, and nothing of when it yields or breaks. Our DFT code, VASP or ABINIT gives the forces and stresses, and our own scripts fit the constants to them. Outside our DFT code they also relax the atoms, and they correct VASP's stress for its cutoff."}, "notes": ["VASP strained the relaxed crystal, in optB88-vdW."], "values": {"bulk_modulus_in_GPa": 148, "shear_modulus_in_GPa": 94, "Young's_modulus_in_GPa": 233}, "structure": {"cell": {"a": 4.66, "b": 14.401, "c": 4.81, "beta": 100.24}, "sites": [["Be", "4e", 0.0437, 0.1991, 0.3264], ["Al", "4e", 0.4573, 0.5555, 0.2483], ["H", "4e", 0.5137, 0.2053, 0.4804], ["Si", "4e", 0.036, 0.6002, 0.6776], ["O", "4e", 0.0274, 0.7003, 0.8447], ["O", "4e", 0.1506, 0.6229, 0.3784], ["O", "4e", 0.2625, 0.5318, 0.882], ["O", "4e", 0.2906, 0.0535, 0.8989], ["O", "4e", 0.3805, 0.169, 0.3424]], "relaxed_in": "optB88-vdW", "starting_structure": "a measured one from the Crystallography Open Database"}, "notes_on_the_results": {"notes": ["Elastic constants in GPa (atoms relaxed under strains of about 1%, x along a and y in the plane of a and b): C₁₁ = 276, C₁₂ = 83.0, C₁₃ = 99.0, C₂₂ = 244, C₂₃ = 76.7, C₃₃ = 307, C₄₄ = 103, C₅₅ = 108, C₆₆ = 76.7, C₁₅ = 16.5, C₂₅ = 16.1, C₃₅ = −9.3, C₄₆ = 12.4.", "A polycrystal, by Hill's mean: bulk modulus 148 GPa, shear modulus 93.9 GPa, Young's modulus 233 GPa, Poisson's ratio 0.24."]}, "run_times": {"this_calculation": ["The learned potential PET-OMat, finite-difference Hessian to precondition DFT's relaxation, 9 runs (36 atoms): 12 to 25 s each on 4 vCPUs (AMD EPYC), summing to 3.1 min.", "VASP, optB88-vdW relaxation in a fixed cell for the elastic constants, 9 runs (36 atoms, 72 k-points): from 3.6 min (2 steps) to 15 min (5 steps) on 32 vCPUs, summing to 73 min.", "Together these used 39 vCPU-hours."]}}